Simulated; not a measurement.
{"formula": "Rb2ZnU2S6", "space_group": "C2/m", "property": "band gap", "method": {"name": "HSE06, without phonons or spin–orbit coupling", "program": "dft", "known_error": "We have no test on such magnets, and in our tests on four magnetic dioxides of actinides HSE06 missed the measured gap by 0.3 eV on average."}, "notes": ["The least direct gap is taken within one spin.", "HSE06's band edges were sought on its k-mesh, at points where the ground state's bands lie at or near their edges, and where its own levels pointed to a narrower gap. So a place that symmetry doesn't fix is usually taken from those bands, and is only rough.", "HSE06 with spin–orbit coupling isn't set up here for magnets.", "Spin–orbit coupling, which is left out, splits a partly filled f shell, and may change this gap markedly.", "Coordinates of k are in the reciprocal axes of the conventional cell.", "The remaining notes are on the crystal's structure and ground state.", "A partly filled 5f shell has several states in r²SCAN, and a calculation can end in one that is up to 0.1 eV per atom above the lowest, with another gap and another ranking of the magnetic orders.", "The ground state's moments on uranium are the spins alone, without the orbital moments that spin–orbit coupling brings. The real moments on uranium, and their order, may be quite different, or they may vanish.", "r²SCAN puts the filled 5f levels of uranium too high and the empty ones too low, which can close a gap, and then makes its magnetic order unreliable.", "r²SCAN+rVV10 can give a metal moments that are too large, or that the real one lacks, and can choose the wrong order."], "caution": "The crystal's structure or ground state is in some doubt; see the notes after the results.", "structure": {"cell": {"a": 6.668, "b": 12.156, "c": 8.089, "beta": 105.84}, "sites": [["Rb", "4g", 0, 0.1564, 0], ["Zn", "2c", 0, 0, 0.5], ["U", "4h", 0, 0.3346, 0.5], ["S", "4i", 0.2419, 0, 0.3329], ["S", "8j", 0.2338, 0.1758, 0.6934]], "relaxed_in": "r²SCAN+rVV10", "starting_structure": "a calculated one from the Alexandria database"}, "values": {"band_gap_eV": 2.36, "gap_type": "indirect", "valence_top_at": "zone-boundary point k = (0.5, 0.5, −0.5)", "conduction_bottom_at": "near k = (0.3, 1, −0.21)", "least_direct_gap_eV": 2.39, "least_direct_gap_at": "near k = (0.3, 1, −0.21)", "band_gap_with_spin_orbit_eV": null}, "ground_state": {"method": "r²SCAN+rVV10", "program": "dft", "energy_above_hull_meV_per_atom": 99, "band_gap_eV": 0.0, "band_gap_with_spin_orbit_eV": 0.0, "magnetic_order": "ferromagnetic", "kind_of_order_is_decided_in_this_method": false}, "notes_on_the_results": {"notes": ["Both edges belong to the majority spin.", "The structure was relaxed as a metal's, since r²SCAN+rVV10 leaves it no gap.", "The remaining notes are on the crystal's structure and ground state.", "The magnetic order is undecided, since the lowest states are too close to rank with confidence.", "The ground state's bands, in r²SCAN+rVV10, touch or overlap only slightly, and that functional can close a real gap."]}, "run_times": {"this_property": ["HSE06 single point with band energies, with its SCF unconverged, 2 runs (11 atoms, 48 k-points, bands at 10 k-points, spin-polarised): 33 s to 1.8 min each on 16 vCPUs.", "PBEsol+U single point, 3 runs (11 atoms, 12 k-points, spin-polarised): 24 to 91 s each on 4 vCPUs (Intel Xeon), summing to 2.5 min.", "PBEsol+U search for the lowest filling of the orbitals (11 atoms, 12 k-points, spin-polarised, light settings): 3.7 min on 4 vCPUs (Intel Xeon).", "HSE06 single point with band energies (11 atoms, 48 k-points, bands at 10 k-points, spin-polarised): 10 min on 32 vCPUs (Intel Xeon).", "Together these used 6.5 vCPU-hours."]}}